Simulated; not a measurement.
{"material": "amorphous Ti₀.₈Al₀.₂O₁.₉ on monolayer MoSe₂", "family": "amorphous insulators on monolayer channels", "design": {"channel": "MoSe2", "host": "Ti", "guest": "Al", "share": 0.2, "nitrogen": 0}, "what": "one periodic stack of amorphous Ti₀.₈Al₀.₂O₁.₉ and monolayer MoSe₂, with two interfaces", "formula": "Al8Mo12Ti32H8O80Se24", "method": "A stack is periodic, with one perfect trigonal prismatic sheet of 12 formula units between the two faces of a film of the insulator. The film was melted and quenched alone by the learned potential PET-MAD, with every mass set to 25 u, and four hydrogens on each face, which extra anions balance (two H₂O in an oxide). Restraints kept it within 21 Å, the anions apart, and each hydrogen on an anion near its face. That potential, with D3's dispersion, laid the sheet on the film and set the stack's height. Then r²SCAN+rVV10 relaxed its atoms for up to about eight steps at Γ, and r²SCAN at one other k-point lined up the sheet and the film's middle by the potentials at their atoms. The insulator's edges are medians over 6 cells of the glass alone, which PET-MAD quenched and r²SCAN relaxed. They are from PBE0 with 1/ε∞ of exact exchange, in one snapshot of PET-MAD's zero-point and 300 K vibrations. The sheet is cut from the 2H crystal, as r²SCAN+rVV10 relaxes that. Its edges are the free sheet's in HSE06, each moved as spin–orbit coupling moves r²SCAN's. The code is our DFT code, but for the crystal, the spin–orbit shifts and the glass's ε∞, which are VASP's.", "check_against_measurements": {"summary": "This method failed its check, against 20 barriers for holes by photoemission on MoS₂ and WS₂ of one or more layers. A change of insulator was 1.31 eV off (root mean square), where 0.5 was allowed and predicting no change gives 1.28. The values were 1.0 eV off, and the worst, one each of TiO₂ and ZnO, 2.5 eV. Three changes of channel on silica were 0.95 eV off, against 0.57. Six conduction edges by internal photoemission were from 0.4 eV too low to 1.4 eV too high. These figures are from before hydrogen was tethered to the anions in the melt. The channel's gap, which the barrier for electrons subtracts, is unchecked, as are the density, the permittivity and the bonds.", "properties": {}}, "caveats": ["The barriers rest on the dipoles of the film's faces, which the potential and the assumed amount of hydrogen set, and the standard errors leave that out. The potential feels no long-range field, and nothing keeps a film unpolarised. So a stack's barriers are for the film's middle, between faces whose own can differ by 2 eV. An insulator that is grown on a sheet may meet it quite differently, and its screening of the sheet's gap isn't included.", "A stack has a gap if r²SCAN gives it over 0.3 eV at its one k-point. The others are averaged in, and the mean is unsound if they are the majority.", "By our own rule, a cell is partly crystallised if its cations' strongest Bragg peak is over half a perfect crystal's. Glassy ones have 0.15 to 0.4 of it, and some lie between.", "The hybrid's gaps of these glasses can miss those of real films by about 2 eV either way. Silica's is 9.9 eV against a measured 8.9 (Afanas'ev and Stesmans, 2000).", "The quick quench leaves defects in some films, such as molecules of water, or silicon with under four anions."], "this_stack": {"electron_barrier_ev": 0.308, "hole_barrier_ev": 2.613, "r2scan_gap_at_one_k_point_ev": 1.481}, "mean_of_all_stacks": {"electron_barrier_ev": 0.104, "hole_barrier_ev": 2.815, "percent_with_a_gap": 100.0}, "partly_crystallised": false, "strongest_bragg_peak_of_the_cations": 0.237, "closest_pair_across_without_hydrogen": {"atoms": "Se–O", "angstrom": 3.1}, "hydrogens_on_no_anion": 0, "oxygens_with_two_or_more_hydrogens": 0, "quench_ps": 15.0, "structure_from_learned_potential": {"lattice_angstrom": [[11.46, 0.0, 0.0], [-5.73, 9.924, 0.0], [0.0, 0.0, 23.967]], "sites_fractional": [["Mo", 0.1916, 0.6652, 0.0584], ["Se", 0.8595, 0.3321, 0.9891], ["Se", 0.8583, 0.3327, 0.1262], ["Mo", 0.3593, 0.9976, 0.058], ["Se", 0.0258, 0.6651, 0.9889], ["Se", 0.0254, 0.6655, 0.1276], ["Mo", 0.1937, 0.1641, 0.0584], ["Se", 0.8586, 0.8309, 0.9892], ["Se", 0.8595, 0.832, 0.1274], ["Mo", 0.3592, 0.4985, 0.0589], ["Se", 0.027, 0.1653, 0.9892], ["Se", 0.0268, 0.1643, 0.1262], ["Mo", 0.5255, 0.8309, 0.0583], ["Se", 0.1929, 0.499, 0.9899], ["Se", 0.1916, 0.4989, 0.1274], ["Mo", 0.5273, 0.3318, 0.059], ["Se", 0.1924, 0.9976, 0.989], ["Se", 0.1931, 0.997, 0.127], ["Mo", 0.6921, 0.6648, 0.0587], ["Se", 0.361, 0.3318, 0.9908], ["Se", 0.3596, 0.331, 0.1276], ["Mo", 0.8588, 0.9975, 0.0581], ["Se", 0.5247, 0.6637, 0.9894], ["Se", 0.5255, 0.6653, 0.1278], ["Mo", 0.692, 0.1644, 0.0581], ["Se", 0.3588, 0.8307, 0.9892], ["Se", 0.359, 0.8316, 0.1272], ["Mo", 0.8595, 0.4999, 0.0582], ["Se", 0.526, 0.1653, 0.9892], ["Se", 0.5258, 0.1637, 0.1275], ["Mo", 0.0256, 0.831, 0.0582], ["Se", 0.6921, 0.4986, 0.9895], ["Se", 0.6932, 0.4992, 0.1278], ["Mo", 0.0263, 0.3325, 0.0582], ["Se", 0.6922, 0.9976, 0.9891], ["Se", 0.6925, 0.9982, 0.1271], ["Ti", 0.3006, 0.7809, 0.4129], ["O", 0.7203, 0.8096, 0.6031], ["O", 0.6946, 0.7405, 0.7069], ["Ti", 0.0309, 0.6852, 0.5753], ["Ti", 0.9369, 0.1157, 0.7803], ["O", 0.9947, 0.8874, 0.4966], ["Ti", 0.246, 0.1757, 0.7352], ["Ti", 0.1709, 0.9686, 0.4955], ["O", 0.0929, 0.0475, 0.2449], ["O", 0.2605, 0.9074, 0.4416], ["Ti", 0.03, 0.4202, 0.698], ["O", 0.219, 0.5849, 0.7284], ["Ti", 0.3505, 0.5323, 0.4528], ["O", 0.0068, 0.9309, 0.3624], ["O", 0.7238, 0.7028, 0.5057], ["O", 0.9632, 0.0283, 0.5992], ["Ti", 0.1744, 0.2289, 0.4084], ["O", 0.9189, 0.9338, 0.7864], ["O", 0.5236, 0.16, 0.4174], ["O", 0.5512, 0.8137, 0.5215], ["O", 0.8105, 0.9674, 0.5023], ["O", 0.0578, 0.795, 0.295], ["O", 0.2301, 0.1178, 0.5374], ["O", 0.2345, 0.1065, 0.4287], ["O", 0.9792, 0.3882, 0.3259], ["O", 0.4294, 0.682, 0.625], ["O", 0.1712, 0.2911, 0.5667], ["O", 0.7438, 0.3146, 0.5528], ["O", 0.375, 0.2986, 0.6126], ["O", 0.1791, 0.1907, 0.3311], ["O", 0.7921, 0.8253, 0.3033], ["O", 0.2095, 0.0156, 0.6382], ["O", 0.4639, 0.9047, 0.3896], ["O", 0.006, 0.1511, 0.431], ["O", 0.1729, 0.8442, 0.5514], ["Al", 0.8805, 0.1397, 0.4778], ["Ti", 0.1421, 0.9916, 0.3105], ["O", 0.3975, 0.483, 0.6978], ["O", 0.5387, 0.8534, 0.7322], ["Ti", 0.4255, 0.9032, 0.7617], ["O", 0.3215, 0.7758, 0.8139], ["O", 0.1411, 0.5005, 0.8395], ["O", 0.708, 0.9428, 0.4011], ["O", 0.4368, 0.2656, 0.7204], ["Ti", 0.8334, 0.5086, 0.7207], ["O", 0.8995, 0.7343, 0.5969], ["O", 0.9366, 0.6194, 0.5029], ["Ti", 0.6961, 0.8665, 0.7533], ["Al", 0.3514, 0.0629, 0.4008], ["O", 0.9863, 0.4498, 0.4374], ["O", 0.7132, 0.0698, 0.6011], ["Ti", 0.8592, 0.8658, 0.5491], ["O", 0.5318, 0.0728, 0.5183], ["O", 0.1614, 0.46, 0.64], ["O", 0.7544, 0.0457, 0.8], ["O", 0.1845, 0.6755, 0.3584], ["Ti", 0.8778, 0.724, 0.3331], ["Ti", 0.0095, 0.8438, 0.7654], ["O", 0.6331, 0.2035, 0.6701], ["Ti", 0.0777, 0.1871, 0.2689], ["O", 0.1171, 0.7077, 0.6405], ["Ti", 0.7521, 0.6788, 0.6522], ["Ti", 0.4876, 0.4172, 0.6644], ["Ti", 0.1553, 0.131, 0.6114], ["O", 0.5854, 0.5598, 0.61], ["O", 0.4067, 0.523, 0.5291], ["O", 0.7166, 0.3759, 0.7679], ["Ti", 0.901, 0.4242, 0.5037], ["O", 0.8318, 0.0259, 0.707], ["Ti", 0.8109, 0.6149, 0.4563], ["O", 0.5114, 0.0818, 0.7802], ["O", 0.7803, 0.7622, 0.4065], ["O", 0.9283, 0.2274, 0.2368], ["Ti", 0.6006, 0.2516, 0.4924], ["O", 0.9019, 0.7035, 0.7133], ["Ti", 0.5366, 0.678, 0.5745], ["Al", 0.0629, 0.3623, 0.5809], ["O", 0.9552, 0.2831, 0.5209], ["Al", 0.8629, 0.2262, 0.3057], ["Ti", 0.3439, 0.3296, 0.5371], ["O", 0.1653, 0.9984, 0.752], ["O", 0.6437, 0.7763, 0.8207], ["O", 0.3053, 0.0287, 0.3305], ["O", 0.3047, 0.3435, 0.4604], ["O", 0.2028, 0.3495, 0.2393], ["O", 0.8969, 0.6314, 0.3898], ["O", 0.2762, 0.4069, 0.8849], ["O", 0.6991, 0.1481, 0.3297], ["Ti", 0.5783, 0.2285, 0.7354], ["Ti", 0.0927, 0.4905, 0.3784], ["O", 0.4151, 0.9143, 0.6066], ["Ti", 0.6697, 0.7973, 0.4526], ["O", 0.4875, 0.3007, 0.5136], ["O", 0.5113, 0.6487, 0.426], ["O", 0.0679, 0.746, 0.8044], ["Al", 0.7667, 0.2584, 0.6209], ["Al", 0.1499, 0.3397, 0.8343], ["O", 0.0281, 0.507, 0.5608], ["O", 0.7536, 0.1695, 0.4493], ["O", 0.8724, 0.4245, 0.6632], ["Ti", 0.156, 0.6449, 0.7892], ["O", 0.92, 0.1102, 0.3205], ["O", 0.9298, 0.2577, 0.6331], ["Ti", 0.6292, 0.073, 0.395], ["O", 0.1456, 0.1909, 0.6806], ["O", 0.277, 0.6424, 0.4584], ["O", 0.9913, 0.1973, 0.8464], ["O", 0.0086, 0.2917, 0.7447], ["O", 0.7314, 0.4301, 0.4616], ["Al", 0.854, 0.0736, 0.6376], ["O", 0.212, 0.4253, 0.3919], ["O", 0.9869, 0.5179, 0.7535], ["O", 0.778, 0.5872, 0.2853], ["Ti", 0.847, 0.9426, 0.3572], ["Ti", 0.5542, 0.9616, 0.5615], ["O", 0.6802, 0.4961, 0.6822], ["Al", 0.3148, 0.568, 0.6739], ["Ti", 0.2579, 0.8847, 0.6369], ["O", 0.3061, 0.8821, 0.7099], ["O", 0.2079, 0.2553, 0.789], ["H", 0.739, 0.6087, 0.2542], ["H", 0.964, 0.3089, 0.2151], ["H", 0.1062, 0.7505, 0.3092], ["H", 0.2943, 0.3946, 0.2523], ["H", 0.5496, 0.7114, 0.8256], ["H", 0.2078, 0.5436, 0.8688], ["H", 0.7391, 0.0419, 0.8396], ["H", 0.3399, 0.3761, 0.8843]]}, "structure_after_r2scan": {"lattice_angstrom": [[11.46, 0.0, 0.0], [-5.73, 9.924, 0.0], [0.0, 0.0, 23.967]], "sites_fractional": [["Mo", 0.2344, 0.6836, 0.0409], ["Se", 0.9013, 0.3494, 0.9711], ["Se", 0.9011, 0.3491, 0.1097], ["Mo", 0.4012, 0.0161, 0.0405], ["Se", 0.0677, 0.6825, 0.971], ["Se", 0.0677, 0.6833, 0.1101], ["Mo", 0.2346, 0.1822, 0.041], ["Se", 0.9012, 0.8492, 0.9706], ["Se", 0.9009, 0.8494, 0.1096], ["Mo", 0.4013, 0.5163, 0.0406], ["Se", 0.0694, 0.1829, 0.9713], ["Se", 0.067, 0.1815, 0.1098], ["Mo", 0.5674, 0.849, 0.0401], ["Se", 0.2347, 0.5173, 0.972], ["Se", 0.2345, 0.5164, 0.1099], ["Mo", 0.5682, 0.3493, 0.0409], ["Se", 0.2345, 0.0161, 0.971], ["Se", 0.2343, 0.0152, 0.11], ["Mo", 0.7343, 0.6828, 0.0402], ["Se", 0.4015, 0.3491, 0.9717], ["Se", 0.4012, 0.3496, 0.1102], ["Mo", 0.9013, 0.0159, 0.0401], ["Se", 0.5671, 0.682, 0.9708], ["Se", 0.568, 0.6831, 0.1097], ["Mo", 0.7344, 0.1825, 0.0403], ["Se", 0.4007, 0.8493, 0.9709], ["Se", 0.4017, 0.8498, 0.1099], ["Mo", 0.9014, 0.5163, 0.0407], ["Se", 0.5678, 0.1829, 0.9711], ["Se", 0.568, 0.1822, 0.1099], ["Mo", 0.0676, 0.8493, 0.0403], ["Se", 0.7345, 0.5157, 0.9712], ["Se", 0.7348, 0.5169, 0.11], ["Mo", 0.0679, 0.3489, 0.0406], ["Se", 0.7343, 0.0159, 0.9706], ["Se", 0.7343, 0.0154, 0.1094], ["Ti", 0.2862, 0.7737, 0.4204], ["O", 0.7057, 0.8085, 0.6106], ["O", 0.6964, 0.7501, 0.7144], ["Ti", 0.0192, 0.6886, 0.5829], ["Ti", 0.9349, 0.098, 0.7896], ["O", 0.9817, 0.8927, 0.5045], ["Ti", 0.217, 0.1409, 0.7314], ["Ti", 0.1572, 0.9688, 0.5009], ["O", 0.0883, 0.0443, 0.2482], ["O", 0.2454, 0.9005, 0.4493], ["Ti", 0.0244, 0.4232, 0.7048], ["O", 0.2063, 0.5878, 0.7343], ["Ti", 0.3435, 0.5301, 0.4589], ["O", 0.9946, 0.9151, 0.3632], ["O", 0.7087, 0.7028, 0.5149], ["O", 0.9474, 0.0257, 0.607], ["Ti", 0.1652, 0.2271, 0.4136], ["O", 0.898, 0.915, 0.7998], ["O", 0.5134, 0.1564, 0.4248], ["O", 0.5393, 0.8125, 0.5281], ["O", 0.7966, 0.9731, 0.5102], ["O", 0.0675, 0.7989, 0.2947], ["O", 0.2213, 0.1201, 0.5426], ["O", 0.2222, 0.1004, 0.4337], ["O", 0.9697, 0.3658, 0.3329], ["O", 0.4187, 0.6839, 0.6304], ["O", 0.1574, 0.2896, 0.5717], ["O", 0.7361, 0.3138, 0.559], ["O", 0.3673, 0.3057, 0.6177], ["O", 0.1643, 0.1813, 0.3364], ["O", 0.7719, 0.7873, 0.312], ["O", 0.2159, 0.0385, 0.6466], ["O", 0.4483, 0.9026, 0.3972], ["O", 0.9989, 0.1542, 0.4381], ["O", 0.1595, 0.8516, 0.5597], ["Al", 0.8723, 0.1447, 0.484], ["Ti", 0.14, 0.9945, 0.3153], ["O", 0.3856, 0.4877, 0.7058], ["O", 0.5314, 0.8541, 0.7385], ["Ti", 0.4158, 0.902, 0.768], ["O", 0.3051, 0.7752, 0.8187], ["O", 0.1148, 0.4932, 0.8461], ["O", 0.694, 0.9403, 0.4049], ["O", 0.4121, 0.2545, 0.7271], ["Ti", 0.8137, 0.4947, 0.7273], ["O", 0.8838, 0.7314, 0.6043], ["O", 0.9314, 0.6305, 0.506], ["Ti", 0.6796, 0.8585, 0.7662], ["Al", 0.3412, 0.0547, 0.4082], ["O", 0.9787, 0.4539, 0.4429], ["O", 0.7023, 0.0684, 0.6123], ["Ti", 0.8409, 0.8641, 0.5553], ["O", 0.5318, 0.072, 0.5247], ["O", 0.1523, 0.4666, 0.6449], ["O", 0.7447, 0.0255, 0.8136], ["O", 0.1733, 0.6665, 0.3653], ["Ti", 0.8831, 0.712, 0.3256], ["Ti", 0.9807, 0.8203, 0.7746], ["O", 0.6174, 0.2033, 0.6762], ["Ti", 0.0647, 0.1772, 0.272], ["O", 0.1059, 0.7182, 0.6482], ["Ti", 0.7383, 0.6751, 0.66], ["Ti", 0.4707, 0.4143, 0.6738], ["Ti", 0.1379, 0.1355, 0.6136], ["O", 0.5721, 0.5591, 0.6192], ["O", 0.3999, 0.52, 0.5344], ["O", 0.6984, 0.3638, 0.7752], ["Ti", 0.8914, 0.4302, 0.5094], ["O", 0.8314, 0.0329, 0.7188], ["Ti", 0.8, 0.6215, 0.4624], ["O", 0.4997, 0.0786, 0.7882], ["O", 0.7797, 0.7839, 0.423], ["O", 0.9095, 0.2062, 0.2407], ["Ti", 0.5954, 0.2488, 0.4976], ["O", 0.8818, 0.687, 0.721], ["Ti", 0.526, 0.6751, 0.5811], ["Al", 0.0521, 0.3638, 0.5872], ["O", 0.9453, 0.2887, 0.5272], ["Al", 0.8486, 0.2061, 0.3102], ["Ti", 0.3396, 0.3267, 0.542], ["O", 0.1266, 0.959, 0.7462], ["O", 0.6082, 0.7442, 0.8254], ["O", 0.3, 0.0262, 0.3374], ["O", 0.2987, 0.3409, 0.4654], ["O", 0.1819, 0.3375, 0.2398], ["O", 0.8672, 0.6296, 0.3912], ["O", 0.2826, 0.4138, 0.8573], ["O", 0.6853, 0.1397, 0.3342], ["Ti", 0.5575, 0.2214, 0.7417], ["Ti", 0.0813, 0.4806, 0.3832], ["O", 0.3995, 0.913, 0.6101], ["Ti", 0.6531, 0.8063, 0.4604], ["O", 0.4796, 0.2956, 0.5198], ["O", 0.5026, 0.6485, 0.4315], ["O", 0.0474, 0.7339, 0.8155], ["Al", 0.7543, 0.2554, 0.6278], ["Al", 0.1283, 0.3377, 0.8223], ["O", 0.0148, 0.5133, 0.5678], ["O", 0.7456, 0.1717, 0.4535], ["O", 0.8591, 0.4191, 0.6693], ["Ti", 0.1393, 0.6391, 0.7987], ["O", 0.9014, 0.0864, 0.3242], ["O", 0.9222, 0.2581, 0.6409], ["Ti", 0.6194, 0.0697, 0.4003], ["O", 0.1339, 0.1969, 0.6824], ["O", 0.2696, 0.6405, 0.4668], ["O", 0.9795, 0.198, 0.8508], ["O", 0.0301, 0.3113, 0.7555], ["O", 0.726, 0.4344, 0.47], ["Al", 0.8447, 0.0741, 0.6483], ["O", 0.2041, 0.4226, 0.3985], ["O", 0.9746, 0.5166, 0.7582], ["O", 0.8006, 0.5742, 0.2772], ["Ti", 0.8306, 0.9175, 0.3629], ["Ti", 0.546, 0.9596, 0.57], ["O", 0.6604, 0.49, 0.6915], ["Al", 0.3047, 0.5731, 0.6803], ["Ti", 0.2481, 0.895, 0.6425], ["O", 0.3092, 0.8946, 0.7134], ["O", 0.1523, 0.1903, 0.7888], ["H", 0.7585, 0.57, 0.2419], ["H", 0.9378, 0.2788, 0.2141], ["H", 0.1194, 0.7572, 0.3071], ["H", 0.2711, 0.3645, 0.2263], ["H", 0.5168, 0.6696, 0.8278], ["H", 0.1697, 0.5217, 0.88], ["H", 0.7376, 0.0249, 0.8539], ["H", 0.3311, 0.3658, 0.8606]]}, "definitions": "The barrier for holes is the channel's valence edge less the insulator's, and that for electrons is the insulator's conduction edge less the channel's. By our own rule, the glass's valence edge passes over one filled level for every 20 anions, which in oxides usually puts it 0.2 to 0.7 eV under the highest, and with nitrogen can put it further. Its conduction edge passes over up to as many empty levels that are spread over fewer than ten atoms.", "run_times": ["r²SCAN and HSE06 on the channel in our DFT code, 2 runs (3 to 12 atoms): 10 to 58 s each on 16 vCPUs (AMD EPYC).", "melt, quench and vibrations of the glass with PET-MAD, 6 runs (116 atoms): 2,775 to 2,867 s each on 4 vCPUs (AMD EPYC).", "r²SCAN relaxation of the glass in our DFT code, 6 runs (116 atoms): 217 to 786 s each on 16 vCPUs (AMD EPYC, Intel Xeon).", "levels of the glass in our DFT code, once with HSE06 and twice with dielectric-dependent PBE0, 6 runs (116 atoms): 371 to 501 s each on 16 vCPUs (AMD EPYC, Intel Xeon).", "melt and quench of the film with PET-MAD, 16 runs (128 atoms): 1,087 to 7,118 s each on 4 vCPUs (AMD EPYC, Intel Xeon).", "relaxation of the sheet on the film with PET-MAD and D3, 16 runs (164 atoms): 238 to 1,160 s each on 4 vCPUs (AMD EPYC, Intel Xeon).", "r²SCAN+rVV10 relaxation of the stack in our DFT code, 16 runs (164 atoms): 81 to 197 s each on 16 vCPUs (AMD EPYC, Intel Xeon)."]}